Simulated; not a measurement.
{"material": "Mg₃La on α-Ga₂O₃(11-20)", "family": "contacts to zinc oxide and gallium oxide", "design": {"semiconductor": "alpha-Ga2O3", "face": "(11-20)", "contact": "Mg3La"}, "name": "Mg₃La on α-Ga₂O₃(11-20)", "semiconductor": "alpha-Ga2O3", "semiconductor_face": "(11-20)", "contact": "Mg3La", "contact_structure": "relaxed from COD 1539226", "contact_space_group": "Fm-3m", "spin": "none, so any magnetic order is left out", "terminating_element": null, "segregated_element": null, "method": "Periodic cells of alternating semiconductor and contact, each with two interfaces and its own orientation of the contact, which takes the strain. The learned potential PET-MAD chose each cell's endings and arrangement. Our DFT code then relaxed all but the semiconductor's middle in r²SCAN (PAW, 480 eV). A barrier joins r²SCAN's Fermi level to the bulk's HSE06 band edges through the electrostatic potential in that middle, with spin–orbit coupling in the valence edge. It and the interface energy are means of the cell's two interfaces. The interface energy is against the bulk semiconductor and the strained contact, whose strain energy is the learned potential's, at the chemical potentials given, which are in the middle of any range that is left free, and against the pure element for any added atoms. That with no reservoir has each cell at the potentials that favour it least, of those that the two crystals allow. A relaxation has settled once its forces are under 0.12 eV/Å and the next step promises under 0.03 eV, or once they are under 0.35 eV/Å and two steps have gained under 0.03 eV.", "check_against_measurements": {"summary": "This method failed its comparison with measurements on such contacts. Against published electron barriers of 28 contacts on ZnO and β-Ga₂O₃, it was 0.57 eV off (root mean square), and 0.28 eV too low on average. The difference between two contacts was 0.75 eV off, which is worse than the 0.25 eV of predicting none, as it makes barriers vary with the metal far more than measured ones do. Compounds and interface energies are unchecked. That comparison came before the search was made to favour stoichiometric faces, and a rerun of most of its cases was still worse than predicting none. The calculated gaps of ZnO and β-Ga₂O₃ are only 2.50 and 4.19 eV, against a measured 3.35 (as quoted in Allen's thesis, University of Canterbury, 2008) and 4.88 (as quoted by Mock et al., Physical Review B 96, 245205, 2017), so hole barriers are probably too low. So these values are this method's, and aren't known to be a real contact's.", "properties": {}}, "notes": ["every interface is clean and at 0 K; the search lets the outer 3 to 4 Å of each crystal mix, which for a reactive metal can take up most or all of the contact, as that may be only 11 Å thick", "the search is short and can miss the lowest arrangement, and the barriers have no image lowering or band bending", "the k-mesh is shifted to leave out the zone's centre, so states at a band's very edge aren't sampled; a negative barrier means that the Fermi level lies in the band, and its size is rough", "VASP supplied the band edges' small steps from the k-mesh to the true extrema, and the spin–orbit shift", "in choosing the cells, any more or less O than a stoichiometric face has was priced at whichever end of the semiconductor's range of chemical potentials favours it least"], "caution": "Some of these results are doubtful; see the notes after them.", "electron_barrier_eV": 1.08, "hole_barrier_eV": 3.54, "hse06_band_gap_eV": 4.62, "interface_energy_J_per_m2": -5.85, "interface_energy_with_no_reservoir_J_per_m2": -2.63, "values_are": "means over the cells", "cells_without_a_result": 0, "barrier_standard_error_eV": 0.27, "barrier_standard_error_is": "from the 0.27 eV by which such a contact's cells usually scatter", "chemical_potentials_against_the_elements_eV": {"Ga": -2.59, "O": -1.72, "Mg": -0.1, "La": -0.31}, "cells": [{"contact_face": "(110)", "contact_strains_percent": [3.5, -6.0], "area_angstrom2": 38.7, "formula": "Ga32La6Mg18O57", "electron_barrier_eV": 1.08, "hole_barrier_eV": 3.54, "interface_energy_J_per_m2": -5.85, "rough_electron_barriers_at_the_semiconductors_upper_and_lower_faces_from_the_field_in_its_middle_eV": [1.14, 1.03], "k_mesh": [6, 4, 1], "largest_force_eV_per_angstrom": 0.088, "relaxation_settled": true, "thickest_mixed_layer_angstrom": 1.9, "contact_atoms": 24, "contact_atoms_over_3.6_angstrom_from_the_semiconductors": 11, "structure_from_the_learned_potential": {"lattice_angstrom": [[5.325, 0.0, 0.0], [0.659, 7.264, 0.0], [2.532, -1.266, 36.912]], "species": ["Mg", "Mg", "Mg", "La", "O", "Mg", "La", "Mg", "Mg", "O", "O", "O", "O", "O", "O", "Ga", "Ga", "Ga", "Ga", "O", "O", "O", "O", "O", "O", "Ga", "Ga", "Ga", "Ga", "O", "O", "O", "O", "O", "O", "Ga", "Ga", "Ga", "Ga", "O", "O", "O", "O", "O", "O", "Ga", "Ga", "Ga", "Ga", "O", "O", "O", "O", "O", "O", "Ga", "Ga", "Ga", "Ga", "O", "O", "O", "O", "O", "O", "Ga", "Ga", "Ga", "Ga", "O", "O", "O", "O", "O", "O", "Ga", "Ga", "Ga", "Ga", "O", "O", "O", "O", "O", "O", "Ga", "Ga", "Ga", "Ga", "O", "O", "O", "O", "O", "O", "Mg", "Mg", "Mg", "La", "O", "O", "Mg", "La", "Mg", "Mg", "Mg", "Mg", "La", "Mg", "Mg", "Mg", "La", "Mg"], "cartesian_positions_angstrom": [[1.756, 6.005, -14.827], [4.143, 4.171, -14.758], [1.29, 2.476, -14.723], [3.842, 0.594, -14.343], [4.16, 0.591, -12.149], [0.844, 0.667, -11.821], [1.351, 4.359, -11.591], [4.098, 2.456, -11.152], [4.037, 6.479, -10.959], [4.183, 4.446, -10.871], [2.142, 6.452, -10.757], [0.677, 2.263, -10.766], [3.032, 1.728, -9.723], [5.158, 6.58, -9.413], [1.267, 4.328, -9.349], [1.512, 2.479, -8.851], [1.7, 6.2, -8.817], [4.699, 4.668, -8.726], [4.303, 1.008, -8.56], [0.922, 0.733, -8.088], [4.812, 2.882, -8.024], [3.183, 5.459, -7.852], [5.813, 5.458, -7.196], [2.158, 2.894, -7.041], [3.533, 0.69, -6.918], [1.94, 4.664, -6.26], [1.645, 1.064, -6.234], [4.341, 6.184, -6.202], [4.022, 2.606, -6.227], [3.849, 4.357, -5.502], [2.435, 6.546, -5.513], [5.492, 1.819, -5.289], [2.829, 1.83, -4.727], [1.193, 4.336, -4.521], [5.11, 6.549, -4.492], [1.357, 2.582, -3.738], [4.298, 1.05, -3.738], [4.627, 4.682, -3.738], [1.687, 6.214, -3.738], [0.873, 0.713, -2.982], [4.781, 2.919, -2.982], [3.157, 5.448, -2.76], [5.819, 5.448, -2.225], [3.536, 0.713, -2.003], [2.119, 2.919, -2.003], [4.349, 6.214, -1.246], [1.965, 4.682, -1.246], [1.635, 1.05, -1.246], [4.019, 2.582, -1.246], [3.865, 4.345, -0.489], [2.449, 6.551, -0.489], [5.49, 1.816, -0.267], [2.827, 1.816, 0.267], [1.203, 4.345, 0.489], [5.111, 6.551, 0.489], [1.357, 2.582, 1.246], [4.298, 1.05, 1.246], [4.627, 4.682, 1.246], [1.687, 6.214, 1.246], [0.873, 0.713, 2.003], [4.781, 2.919, 2.003], [3.157, 5.448, 2.225], [0.494, 5.448, 2.76], [3.536, 0.713, 2.982], [2.119, 2.919, 2.982], [4.349, 6.214, 3.738], [1.965, 4.682, 3.738], [1.635, 1.05, 3.738], [4.019, 2.582, 3.738], [3.862, 4.341, 4.504], [2.452, 6.553, 4.509], [5.489, 1.82, 4.731], [2.828, 1.819, 5.268], [1.196, 4.35, 5.495], [5.116, 6.545, 5.498], [1.348, 2.584, 6.214], [4.3, 1.051, 6.23], [4.619, 4.668, 6.231], [1.692, 6.214, 6.237], [0.871, 0.723, 6.992], [4.779, 2.913, 7.021], [3.155, 5.417, 7.207], [5.793, 5.425, 7.807], [2.078, 2.911, 8.0], [3.573, 0.73, 7.993], [1.597, 1.13, 8.706], [4.33, 6.217, 8.725], [1.956, 4.677, 8.749], [4.009, 2.546, 8.747], [2.4, 6.58, 9.283], [3.797, 4.278, 9.528], [5.45, 1.818, 9.837], [2.712, 1.666, 10.314], [1.327, 4.49, 10.636], [4.786, 6.505, 10.678], [4.791, 4.643, 11.165], [1.397, 2.675, 11.186], [4.249, 1.061, 11.242], [2.348, 6.476, 11.459], [3.626, 4.869, 12.902], [3.281, 0.816, 13.077], [4.608, 6.417, 14.061], [4.252, 2.787, 14.098], [1.562, 1.043, 14.184], [1.863, 4.756, 14.23], [4.198, 4.755, 16.776], [1.349, 2.915, 16.869], [1.589, 6.54, 16.944], [3.661, 1.037, 16.871], [1.304, 1.083, 19.646], [4.349, 6.553, 19.518], [4.055, 2.947, 19.416], [1.476, 4.791, 19.689]]}, "structure_relaxed_in_r2scan": {"lattice_angstrom": [[5.325, 0.0, 0.0], [0.659, 7.264, 0.0], [2.599, -1.336, 36.893]], "species": ["Mg", "Mg", "Mg", "La", "O", "Mg", "La", "Mg", "Mg", "O", "O", "O", "O", "O", "O", "Ga", "Ga", "Ga", "Ga", "O", "O", "O", "O", "O", "O", "Ga", "Ga", "Ga", "Ga", "O", "O", "O", "O", "O", "O", "Ga", "Ga", "Ga", "Ga", "O", "O", "O", "O", "O", "O", "Ga", "Ga", "Ga", "Ga", "O", "O", "O", "O", "O", "O", "Ga", "Ga", "Ga", "Ga", "O", "O", "O", "O", "O", "O", "Ga", "Ga", "Ga", "Ga", "O", "O", "O", "O", "O", "O", "Ga", "Ga", "Ga", "Ga", "O", "O", "O", "O", "O", "O", "Ga", "Ga", "Ga", "Ga", "O", "O", "O", "O", "O", "O", "Mg", "Mg", "Mg", "La", "O", "O", "Mg", "La", "Mg", "Mg", "Mg", "Mg", "La", "Mg", "Mg", "Mg", "La", "Mg"], "cartesian_positions_angstrom": [[1.742, 5.993, -14.817], [4.139, 4.185, -14.678], [1.313, 2.51, -14.712], [3.852, 0.603, -14.288], [4.199, 0.581, -12.105], [0.88, 0.681, -11.82], [1.413, 4.352, -11.577], [4.116, 2.442, -11.134], [4.062, 6.463, -10.944], [4.156, 4.431, -10.728], [2.159, 6.473, -10.715], [0.684, 2.25, -10.7], [3.049, 1.743, -9.694], [5.157, 6.591, -9.382], [1.266, 4.335, -9.328], [1.514, 2.478, -8.854], [1.693, 6.2, -8.814], [4.675, 4.65, -8.759], [4.31, 1.015, -8.544], [0.927, 0.735, -8.062], [4.814, 2.886, -7.988], [3.176, 5.454, -7.815], [5.808, 5.449, -7.178], [2.158, 2.891, -7.02], [3.538, 0.693, -6.895], [1.936, 4.665, -6.266], [1.646, 1.065, -6.237], [4.34, 6.176, -6.211], [4.025, 2.611, -6.225], [3.844, 4.354, -5.477], [2.438, 6.552, -5.493], [5.495, 1.819, -5.266], [2.83, 1.832, -4.708], [1.196, 4.34, -4.506], [5.106, 6.547, -4.48], [1.357, 2.582, -3.738], [4.298, 1.05, -3.738], [4.627, 4.682, -3.738], [1.687, 6.214, -3.738], [0.873, 0.713, -2.982], [4.781, 2.919, -2.982], [3.157, 5.448, -2.76], [5.819, 5.448, -2.225], [3.536, 0.713, -2.003], [2.119, 2.919, -2.003], [4.349, 6.214, -1.246], [1.965, 4.682, -1.246], [1.635, 1.05, -1.246], [4.019, 2.582, -1.246], [3.865, 4.345, -0.489], [2.449, 6.551, -0.489], [5.49, 1.816, -0.267], [2.827, 1.816, 0.267], [1.203, 4.345, 0.489], [5.111, 6.551, 0.489], [1.357, 2.582, 1.246], [4.298, 1.05, 1.246], [4.627, 4.682, 1.246], [1.687, 6.214, 1.246], [0.873, 0.713, 2.003], [4.781, 2.919, 2.003], [3.157, 5.448, 2.225], [0.494, 5.448, 2.76], [3.536, 0.713, 2.982], [2.119, 2.919, 2.982], [4.349, 6.214, 3.738], [1.965, 4.682, 3.738], [1.635, 1.05, 3.738], [4.019, 2.582, 3.738], [3.862, 4.343, 4.492], [2.45, 6.552, 4.496], [5.489, 1.822, 4.714], [2.827, 1.819, 5.254], [1.188, 4.346, 5.477], [5.118, 6.548, 5.481], [1.346, 2.586, 6.216], [4.302, 1.05, 6.23], [4.616, 4.672, 6.237], [1.693, 6.211, 6.238], [0.875, 0.722, 6.973], [4.77, 2.912, 7.003], [3.153, 5.424, 7.185], [5.8, 5.433, 7.789], [2.08, 2.915, 7.974], [3.57, 0.723, 7.97], [1.595, 1.138, 8.705], [4.334, 6.218, 8.733], [1.958, 4.673, 8.758], [4.009, 2.532, 8.75], [2.413, 6.588, 9.278], [3.803, 4.291, 9.486], [5.464, 1.818, 9.815], [2.749, 1.71, 10.268], [1.328, 4.468, 10.614], [4.799, 6.501, 10.656], [4.783, 4.631, 11.134], [1.407, 2.656, 11.198], [4.251, 1.055, 11.239], [2.352, 6.473, 11.464], [3.64, 4.849, 12.89], [3.251, 0.749, 13.048], [4.613, 6.403, 14.076], [4.283, 2.781, 14.087], [1.625, 1.059, 14.204], [1.916, 4.705, 14.263], [4.226, 4.733, 16.765], [1.401, 2.892, 16.871], [1.651, 6.517, 16.923], [3.729, 1.001, 16.842], [1.355, 1.041, 19.676], [4.417, 6.507, 19.512], [4.12, 2.882, 19.358], [1.539, 4.723, 19.701]]}}], "notes_on_the_results": {"notes": ["in cell 1 one or more of the contact's atoms have at least four O neighbours, as in their oxide, which the mixed layer's thickness can miss; the barrier is that of this reacted interface", "in cell 1 the two interfaces together hold much more O than the semiconductor's formula gives, as the search could add and remove atoms; a real contact with less O to draw on could have another barrier", "in its cell the two crystals have mixed, so the interface isn't abrupt: the barrier there is that of the mixed layer found, and not of the contact's own crystal and face, and the interface energy includes the heat of that reaction, as far as this thin cell and short search let it go", "the search could add or remove atoms at the chemical potentials given, as if from a reservoir, and the interface energy includes what that gained; had the two crystals been their only source, with pure elements left over, the same cells would give −2.63 J/m², or less if those elements reacted in turn"]}, "run_times": ["structure search with the learned potential PET-MAD (113 atoms): 402 s on 16 vCPUs (Intel Xeon).", "r²SCAN relaxation in our DFT code (113 atoms): 458 s on 16 vCPUs (Intel Xeon).", "r²SCAN single point in our DFT code (113 atoms): 592 s on 16 vCPUs (Intel Xeon)."]}